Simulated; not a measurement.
{"formula": "MgWTe3O12", "space_group": "P2", "property": "band gap under pressure", "method": {"name": "r²SCAN, from cells of slightly less and more volume with the shape and atoms relaxed, at 0 K", "program": "dft", "known_error": "In our tests of r²SCAN on nine mostly stiff crystals without moments, the gap's dE/d ln V was on average 1.0 eV from the measured one and its dE/dP 7 meV per GPa, though a soft crystal's error per GPa can be many times that."}, "notes": ["The slopes leave out spin–orbit coupling, which can change them.", "The remaining notes are on the crystal's structure and ground state.", "The gap in r²SCAN is typically 20 to 30% too narrow, by our tests."], "caution": "Some of these results are doubtful; see the notes after them.", "structure": {"cell": {"a": 5.155, "b": 8.634, "c": 5.193, "beta": 92.36}, "sites": [["Mg", "1a", 0, -0.0049, 0], ["W", "1c", 0.5, 0.6981, 0], ["Te", "1a", 0, 0.3967, 0], ["Te", "1b", 0, 0.2139, 0.5], ["Te", "1d", 0.5, 0.8968, 0.5], ["O", "2e", 0.1889, 0.3797, 0.6889], ["O", "2e", 0.1889, 0.0603, 0.6823], ["O", "2e", 0.2059, 0.2313, 0.1878], ["O", "2e", 0.2538, 0.5462, 0.1042], ["O", "2e", 0.2803, 0.8558, 0.1512], ["O", "2e", 0.3141, 0.731, 0.6826]], "relaxed_in": "r²SCAN", "starting_structure": "a calculated one from the Materials Project"}, "values": {"gap_slope_with_pressure_meV_per_GPa": -46.3, "gap_slope_with_log_volume_eV": 3.12, "least_direct_gap_slope_with_log_volume_eV": 2.72, "hydrostatic_bulk_modulus_GPa": 67.5}, "ground_state": {"method": "r²SCAN", "program": "dft", "energy_above_hull_meV_per_atom": 123, "band_gap_eV": 1.67, "band_gap_with_spin_orbit_eV": 1.65, "magnetic_order": "none"}, "notes_on_the_results": {"notes": ["With 2% less and more volume (steps of 0.02 in ln V), and the shape and atoms relaxed, the pressure changes by +1.35 and −1.35 GPa, which is a bulk modulus of 67.5 GPa. Each 1% of volume changes a by 0.84%, b by 0.07% and c by 0.08%, and the angles too.", "The r²SCAN gap changes by −61 meV when squeezed and by +64 meV when stretched, so dE/d ln V is 3.12 eV and dE/dP is −46.3 meV per GPa.", "The least direct gap changes by −53 meV when squeezed and by +56 meV when stretched, so its dE/d ln V is 2.72 eV and its dE/dP is −40.4 meV per GPa.", "A small strain leads to a lower energy, so the structure may be unstable, and these results are for it with its symmetry kept.", "The remaining notes are on the crystal's structure and ground state.", "Another structure of this formula, one from the Materials Project in space group P2 too but with its atoms arranged differently, lies 11 meV per atom below the crystal."]}, "run_times": {"this_property": ["r²SCAN relaxation in a fixed cell, 7 runs (17 atoms, 168 k-points): from 21 s (4 steps) to 1.7 min (9 steps) on 16 vCPUs, summing to 6.9 min.", "r²SCAN single point with band energies, 3 runs (17 atoms, 48 k-points, bands at 70 k-points): 10 to 17 s each on 16 vCPUs (Intel Xeon), summing to 40 s.", "Together these used 2.0 vCPU-hours."]}}